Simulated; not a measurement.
{"formula": "HfTiO4", "space_group": "P2/c", "property": "point defect", "of": {"defect": "Ti on Hf's site"}, "method": {"name": "r²SCAN supercell at one k-point, searched from several starting structures in PBEsol, relaxed in VASP, given its energies by single points in our DFT code, corrected for its size, and set against HSE06's band edges", "program": "VASP 6.6.1 for the supercells' structures, with our DFT code for their energies, our DFT code for the band edges and the permittivity, and pydefect 0.10.1 for the correction", "known_error": "This sort of defect wasn't checked systematically, but donors' levels deeper than 0.1 eV were 0.4 eV from measured ones on average, and anion vacancies' 0.6 eV; formation energies were 0.5 eV off for Schottky and Frenkel pairs, nearly all in halides, and a like calculation of neutral oxygen vacancies was 0.8 eV off. All those tests but the oxygen vacancies' had VASP's energies for the supercells, and not our DFT code's. The cells weren't relaxed again in our DFT code, which would usually change the energies only slightly."}, "notes": ["Charges from +4 to −2 were calculated, in a supercell of 96 atoms whose images lie 10.3 Å apart. There, at one mean-value k-point, away from Γ, VASP relaxed 22 defect structures with PBEsol, and then, with r²SCAN, the best at each charge that the defect held. A relaxation stops, often at its first step in the second functional, once it is predicted to gain under 4 meV more in the first or 8 meV in the second, and that gain is counted. One that runs out of steps may have up to 50 meV left. The size correction (after Kumagai and Oba) uses a static permittivity of 19 to 44 by axis.", "The remaining notes are on the crystal's structure and ground state.", "In a wide-gap oxide of Ti, V, Nb, Ta, Mo or W, the gap in r²SCAN is typically 0 to 15% below the measured edge of absorption, by our tests."], "caution": "Some of these results are doubtful; see the notes after them.", "values": {"host_band_gap_eV": 4.83, "stable_charges": null, "transition_levels": [{"charges": "+3/+2", "above_valence_band_eV": null, "below_conduction_band_eV": null}, {"charges": "+2/0", "above_valence_band_eV": null, "below_conduction_band_eV": null}, {"charges": "0/-1", "above_valence_band_eV": 3.63, "below_conduction_band_eV": 1.2}], "formation_energy_with_fermi_level_at_valence_band_top_eV": {"+3": null, "+2": null, "0": 0.85, "-1": 4.48}, "formation_energy_with_fermi_level_in_mid_gap_eV": 0.85, "growth_for_these_energies": {"favours_the_defect": "most", "chemical_potentials_from_elements_at_0_K_eV": {"Ti": -1.95, "Hf": -3.38}, "in_equilibrium_with": ["the phases into which the crystal would decompose, in its place", "solid HfO₂ from the Materials Project", "solid TiO₂ from the Materials Project"]}, "unpaired_electrons": {"+3": null, "+2": 0, "0": 0, "-1": 1}}, "structure": {"cell": {"a": 4.884, "b": 5.163, "c": 5.021, "beta": 97}, "sites": [["Hf", "2e", 0, 0.2369, 0.25], ["Ti", "2f", 0.5, 0.6971, 0.25], ["O", "4g", 0.2377, 0.0764, 0.5902], ["O", "4g", 0.2544, 0.4355, 0.9944]], "relaxed_in": "r²SCAN", "starting_structure": "a calculated one from the Alexandria database"}, "ground_state": {"method": "r²SCAN", "program": "our DFT code", "energy_above_hull_meV_per_atom": 17, "magnetic_order": "none"}, "notes_on_the_results": {"notes": ["Aligned by the mean electrostatic potential, HSE06's valence-band top lies 0.69 eV below r²SCAN's, and its conduction-band bottom 0.63 eV above r²SCAN's, whose gap is 3.51 eV with the supercell's settings. These values leave out spin–orbit coupling, which hardly changes the ground state's gap. Unless it is said below, a deep level stays put while those edges move, so its depth changes by that edge's shift.", "The formation energies and levels are from single points in our DFT code with r²SCAN, at the same k-point, on the structures that VASP relaxed: the perfect cell's and the defect's at charges of +3, +2, 0, −1 and −2, and also as the trapped hole distorts it. The elements' energies are our DFT code's too, as the chemical potentials are. The structures, the spins, the orbitals that decide which states count and the relaxation that follows a capture are VASP's. So are r²SCAN's own gap and band edges above.", "At a charge of 0, it has 6 O at 1.95 to 2.08 Å, where Hf had 8 O at 2.11 to 2.35 Å (of which 2 O are now 2.69 to 2.75 Å away). At a charge of −1, with one unpaired electron and 85% of the atoms' spin on one Ti, it has 6 O at 2.04 to 2.17 Å, where Hf had 8 O at 2.11 to 2.35 Å (of which 2 O are now 2.61 Å away). At a charge of +3, with one unpaired electron and 74% of the atoms' spin on two O, it has 6 O at 1.88 to 2.16 Å, where Hf had 8 O at 2.11 to 2.35 Å (of which 2 O are now 2.52 to 2.87 Å away), and lies 0.5 Å off the site, and one O atom has moved 1.3 Å off its site, and two O have formed a bond of 1.35 Å.", "At a charge of +2 it or the atoms near it can rearrange, but the best such structure that was found misses being stable by 0.46 eV where it comes nearest: it has 8 O at 1.92 to 2.39 Å, where Hf had 8 O at 2.11 to 2.35 Å, and lies 0.3 Å off the site, and two O have formed a bond of 1.50 Å.", "These energies put the crystal 17 meV per atom above its competing phases of other formulas, which is within the functional's error, so it is taken as level with them, which narrows the chemical potentials' range or fixes them.", "Where Ti has a partly filled d or f shell, its levels are less sure, since r²SCAN misplaces such a shell. At a charge of −2 a state with two unpaired electrons lay lowest in PBEsol, but had some of its charge in a band. So the one that was kept, with no unpaired electrons, may be an excited state, and that charge more stable than it seems.", "The closed shell at a charge of +2 came out unstable beside a stable open one, from whose structure it wasn't started. So a lower form or spin of it may have been missed, and its energy and levels aren't settled.", "These numbers aren't settled, and are only for information. With the Fermi level at the valence-band top, the formation energy came out at −0.26 eV at a charge of +2.", "With the Fermi level at the valence-band top, the formation energy is 0.24 eV at a charge of +1 and 10.41 eV at −2. By these runs those charges are never stable, and in a larger cell the defect may not keep −2.", "O₂ is taken as no richer than at 1000 K and 1 bar, and all else is at 0 K. With the Fermi level near enough to the valence-band top, or less than 0.35 eV below the conduction-band bottom, its energy is below zero, so it would form until it had pushed the Fermi level back.", "Each charge's spin was chosen at a k-point that splits degenerate levels, and in PBEsol unless another came close there, so a higher one may be the true one. An electron that might trap itself beside it wasn't sought. Only the nearest neighbours are listed, so longer bonds may be left out. In such a compound of Ti, HSE06's gap may be too wide as well as too narrow, and the levels' depths err with it. The edges' error also passes into the formation energies of charged states, and of those with a shallow or localised carrier.", "With two or more holes, this defect may have a lower structure than the search found, since the atoms around it can then bond or move in more ways than were tried. So the values that this is likeliest to change aren't given, and the others are for the structures that were found."]}, "run_times": {"this_property": ["Our DFT code, r²SCAN single point, 8 runs: from 10 s (12 atoms, 90 k-points) to 4.3 min (96 atoms, 1 k-point, spin-polarised, charged cell) on 4 vCPUs, summing to 16 min.", "Our DFT code, HSE06 single point with band energies (12 atoms, 40 k-points, bands at 5 k-points): 46 s on 16 vCPUs (AMD EPYC).", "Our DFT code, r²SCAN single point with band energies, 2 runs (12 atoms, 160 k-points): 12 s (bands at 4 k-points) and 32 s (bands at 18 k-points) on 4 vCPUs.", "Our DFT code, r²SCAN DFPT Γ-point phonons, permittivity and Born charges with their ground state (12 atoms, 90 k-points, further k-points of its own for the field's response): 23 s on 16 vCPUs (AMD EPYC).", "pydefect, finite-size charge corrections, 35 runs: 2 to 11 s each on 4 vCPUs, summing to 1.9 min.", "Its runs, timed or not, include those on the perfect crystal, and any on an element, but not those behind its hull of competing phases."]}}